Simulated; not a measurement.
{"defect": "a vacancy of O", "passivant": "S", "place": "6.5 Å into the amorphous In₂O₃ from interface 1, amorphous In₂O₃ under amorphous HfO₂", "stack": "amorphous HfO₂ on amorphous In₂O₃", "series": ["the passivants of one O vacancy (at O86, a vacancy of O) in a stack of amorphous HfO₂ on amorphous In₂O₃, by the passivant", "S at the O vacancy of amorphous In₂O₃ in a stack of amorphous HfO₂ on amorphous In₂O₃, by its depth at interface 1, amorphous In₂O₃ under amorphous HfO₂"], "model": "The clean cell has 250 atoms and is 11.0 × 11.0 Å in the plane. It repeats 14 Å of amorphous In₂O₃ and 12 Å of amorphous HfO₂, with no vacuum. The periodic stack has 14 Å of amorphous In₂O₃ and 12 Å of amorphous HfO₂, with two abrupt interfaces and no hydrogen. Both glasses were melted and quenched together, with walls to keep their cations from mixing, on the learned potential NEP89, and then annealed on the learned potential PET-MAD, while a restraint kept the layers from polarising along the normal. This one was chosen from 8 that r²SCAN relaxed, by their energies, gaps, built-in fields and odd coordinations. r²SCAN aged it by keeping whichever of 420 local disturbances lowered it without ordering the glass further, and relaxed its atoms and its period at a fixed area. It is one model of many possible local structures.", "method": "Plane-wave PAW DFT in our DFT code, with waves that fade out about a cutoff of 510 eV and end at 561, the one k-point (¼, ¼, ¼) and 0.01 eV of Gaussian smearing. The meta-GGA r²SCAN and the screened hybrid HSE06 each relaxed all the atoms, at a fixed lattice. The learned potential PET-MAD, which knows no charge, relaxed 50 starts of the bare defect and 40 with the passivant, and proposed their forms. Rough neutral single points, and then the relaxed states' orbitals, suggested which charges could be stable with the Fermi level between about -0.3 and 2.3 eV on HSE06's scale below. No charge past ±4 was tried, nor past ±2 in a cell that differs from the clean one only by an O atom or an added H. This case is an exception, as its search went on to +6. r²SCAN relaxed the likeliest forms, and any that were built by rule, with the charge +2, +1 or 0 when bare and +6, +4, +3, +2, +1 or 0 with the passivant. In each charge that the bare defect or the passivated one held, it also relaxed any new form among the lowest two that another learned potential found from those forms and 32 or more distortions. For the bare and the passivated defect that search had two rounds, whose starts and forms are counted together, repeats included. The second had more and other distortions, and handed up to twice as many forms to r²SCAN. There were also starts with the guest bonded to nearby O atoms, as nitrite, sulfite or selenite, and with any H of its own as a proton beside it. In the end, in the model of the images, one Gaussian and its dipole were replaced, unless that gave a lower energy, by three Gaussian charges of either sign, at the defect's centre and 4 Å above and below it, which add up to its own and are fitted to the far atoms' potential. The forms were then ranked again. HSE06 relaxed the lowest of them, and further starts. Each charge's lowest state was then solved again with a free spin and a search for lower electronic states. A charge counts only if it stays at the defect, and its periodic images are removed by this study's own solution of Komsa and Pasquarello's model for layered dielectrics. The single points are only of the charges that HSE06 holds. So small a cell can't show a shallow level. A layer's band edges are calculated apart, in the same functional on a k-mesh, and lined up by the potential at its inner atoms. They are the bulk material's, and lack a thin layer's confinement, though a monolayer's are those of the lone sheet. A crystal's have r²SCAN's shift from spin–orbit coupling, which nothing else has, and a glass's lie in the tails of its bands. No energy has vibrations or temperature.", "known_errors": "Against 10 measured activation energies of H₂'s reaction with dangling bonds and of the H's loss, with zero-point terms, HSE06 was 0.35 eV off on average (16% of their size). That missed our marks, but beat predicting no change between like cases. The others' mean misses were: HISS 0.36 eV (17%), r²SCAN 0.39 eV (18%). At the Si and Ge of a channel, its barriers counted from H₂ in the gas were on average 0.33 eV too low (21%), and its energies to free an H atom 0.48 eV too high (18%). Some of the measured barriers count from H₂ dissolved in the oxide, which could move that first error by 0.1 eV (6%) either way. Those are all in Si, SiGe, SiC or SiO₂, and no other material's, passivant's or step's energy was checked. r²SCAN's anharmonic X–H stretches were on average 2.6% from 12 measured ones, some of them on free surfaces. That failed our check, as it did no better between like cases than predicting no change. Against 10 measured levels of dangling bonds at Si and SiC under SiO₂, HSE06 was 0.58 eV off on average (28% of the gap). That failed our check, as it did no better between like cases than predicting no change. On Si its +1/0 levels were on average 0.31 eV too low (28%), and its 0/−1 levels 0.13 eV too high (12%). On SiC those of a C adatom over a second-layer C, which may not be the measured centre, were 2.01 eV too high (62%). Against 46 measured levels of main-group defects in bulk crystals, placed in the middle of such stacks' channels, HSE06 gave a value for 43, and was 0.13 eV off on average (7% of the gap). That missed our marks, but beat predicting no change between like cases. Against 24 measured levels of transition metals placed likewise, HSE06 was 0.18 eV off on average (13% of the gap). That passed our check. Against 9 measured levels in insulators, which are less surely assigned, HSE06 gave a value for 7, and was 0.54 eV off on average (8% of the insulator's calculated gap), mostly too low. That missed our marks, but beat predicting no change between like cases. Against 36 measured valence offsets at insulators, HSE06 was 0.73 eV off on average (36% of their size), mostly too low. That missed our marks, but beat predicting no change between like cases. HSE06's isotropic hyperfine couplings were a median of 22% from 9 measured ones. That missed our marks, but beat predicting no change between like cases. A 4×4 k-mesh moved r²SCAN's formation energies of seven defects by up to 0.03 eV (about 1%) in a stack on Si that is 12 Å wide, and a Si vacancy's by 0.18 eV (about 5%) in one of 11 Å. The search for forms had one round unless the method says two, and it can miss a lower one, above all in a glass. After one round, a harder search put some charge over 0.1 eV lower in r²SCAN in 18 of 70 random defects, by 0.55 eV on average (19% of those formation energies) and up to 1.3. After two, a third round did so in 8 of 50 others, by 0.47 eV on average (23% of those formation energies) and up to 1.0. A state with fewer than two unpaired electrons had our DFT code's light search for lower electronic states, and its standard one lowered none of 180 such states. In 139 defects, VASP's r²SCAN levels on the same structures differed by 0.02 eV on average (0.8% of the first layer's HSE06 gap). In 73 cases drawn at random, a wider search from another seed found a passivated form over 0.1 eV lower in r²SCAN for 21, by up to 3.44 eV (74% of its binding energy). In 69 cases, VASP's r²SCAN binding energy on the same structures differed by 0.03 eV on average (0.5%).", "notes": ["In HSE06's charge +6 the passivant has left the vacancy's neighbours, and bonds only to O69, O85 and O66. The vacancy has itself moved or spread, so that charge's energies and levels include a rearrangement, which the bare defect's may lack. ", "At a level outside the gap of amorphous In₂O₃, one of the two charges would in time give its carrier to those bands. It stays at the defect here, since this thin cell's gap is wider or its own atoms hold it.", "Bare: No vacancy was annealed. An ionic glass can close up around an ionised one, so charge +2 may reach lower forms, which would raise its levels. In two bulk cells of amorphous IGZO, anneals gained 0.5 to 0.9 eV, though much of that may have been the glass's own ageing.", "Bare: A level within about 1 eV of an edge of amorphous In₂O₃ may be that of a carrier which the glass traps by itself, beside the defect.", "With the passivant: In HSE06 these atoms have left their sites in the clean stack, by up to 2.3 Å: in charge +6, O66; in charge +3, S251. The energies and levels of such a charge include that rearrangement.", "With the passivant: In HSE06's charge +6 the stack has rebonded well beyond the defect, and an atom over 5 Å away has moved by over 1 Å. Its energy and levels include that rearrangement.", "With the passivant: A level within about 1 eV of an edge of amorphous In₂O₃ may be that of a carrier which the glass traps by itself, beside the defect.", "Bare: In a separate study, in a cell of twice the area, charge +1 didn't stay at the defect or gave no result, so it may be bound only by the small cell."], "conventions": "Edges, levels and orbitals count from each functional's own valence edge of amorphous In₂O₃, where that layer comes nearest to the bare defect. A built-in field makes that edge vary with depth, which moves any energy that changes the charge. A binding energy is what it takes to remove the passivant, and a reaction energy is negative where passivation gives energy off. A solid element has its r²SCAN structure, a dense k-mesh, and no spin unless it's Cr, Mn, Fe, Co or Ni. An energy at an edge or at mid-gap has the Fermi level there in amorphous In₂O₃, and each defect in its lowest held charge. Atoms keep their numbers in the clean stack, added ones follow those, and z runs across the layers. Each near atom is at its periodic image nearest the defect, so a bond may cross the cell's edge. An IAO charge is an atom's charge in our DFT code's intrinsic atomic orbitals.", "band_edges_eV": {"HSE06": {"amorphous In₂O₃": {"valence": 0.0, "conduction": 2.04}, "amorphous HfO₂": {"valence": -0.2, "conduction": 5.36}}, "HISS": {"amorphous In₂O₃": {"valence": 0.0, "conduction": 2.96}, "amorphous HfO₂": {"valence": -0.22, "conduction": 6.14}}, "TASK": {"amorphous In₂O₃": {"valence": 0.0, "conduction": 2.02}, "amorphous HfO₂": {"valence": -0.19, "conduction": 5.13}}, "r²SCAN": {"amorphous In₂O₃": {"valence": 0.0, "conduction": 1.12}, "amorphous HfO₂": {"valence": -0.18, "conduction": 4.26}}}, "binding_energy_eV": {"against a free S atom": {"with both in charge +2": {"HSE06": 2.77, "HISS": 2.67}, "with both in charge +1": {"HSE06": 3.1, "HISS": 3.25}, "with both in charge 0": {"HSE06": 4.7, "HISS": 5.05, "r²SCAN": 4.89}, "at the valence edge": {"HSE06": 11.5, "HISS": 13.85, "r²SCAN": 8.18}, "at mid-gap": {"HSE06": 7.42, "HISS": 7.93, "r²SCAN": 5.94}, "at the conduction edge": {"HSE06": 3.91, "HISS": 4.67, "r²SCAN": 3.91}}}, "effect on the gap of amorphous In₂O₃": {"bare, it has the charge +2 across the gap, as a fixed charge or an ionised donor; with the passivant, it has a deep level in the gap, but in charge +6 the passivant has left the vacancy, though the search didn't reach charge +8, which may be lower": ["HSE06", "HISS", "r²SCAN"], "bare, it has a deep level in the gap; with the passivant, it has a deep level in the gap, but in charge +6 the passivant has left the vacancy, though the search didn't reach charge +8, which may be lower": ["TASK"]}, "lowest_held_charges_as_the_Fermi_level_rises_through_that_gap": {"bare": {"HSE06": ["+2"], "HISS": ["+2"], "TASK": ["+2", "0"], "r²SCAN": ["+2"]}, "passivated": {"HSE06": ["+6", "0"], "HISS": ["+6", "0"], "TASK": ["+6", "0"], "r²SCAN": ["+6", "0"]}}, "charge_transition_levels_eV": {"bare": {"+2/+1, which are never the lowest together in HSE06": {"HSE06": 2.44, "HISS": 3.24, "TASK": 2.09, "r²SCAN": 1.58}, "+2/0": {"HSE06": 2.43, "HISS": 3.15, "TASK": 1.9, "r²SCAN": 1.61}, "+1/0, which are never the lowest together in HSE06": {"HSE06": 2.42, "HISS": 3.06, "TASK": 1.72, "r²SCAN": 1.65}}, "passivated": {"+6/+3, which are never the lowest together in HSE06": {"HSE06": 2.67, "HISS": 3.35, "TASK": 1.82}, "+6/0": {"HSE06": 1.94, "HISS": 2.52, "TASK": 1.08, "r²SCAN": 1.09}, "+3/+2, which are never the lowest together in HSE06": {"HSE06": 0.72, "HISS": 1.13, "TASK": -0.03}, "+2/+1, which are never the lowest together in HSE06": {"HSE06": 2.1, "HISS": 2.65, "TASK": 1.18}, "+1/0, which are never the lowest together in HSE06": {"HSE06": 0.82, "HISS": 1.26, "TASK": -0.15}}}, "agreement_of_the_functionals": {"spread_of_the_binding_energy_at_mid-gap": "1.99 eV, or 27% of HSE06's binding energy", "all_give_the_reaction_with_the_elements_one_sign": true}, "bare_at_mid-gap_in_HSE06": [{"charge": "+2", "net_spin_moment_mu_B": 0, "atoms": [{"atom": "In30", "bonds_angstrom": {"O217": 2.001, "O173": 2.034, "O70": 2.105, "O128": 2.129}, "bond_angles_degrees": [86.2, 101.0, 108.9, 113.3, 116.0, 126.9], "iao_charge": 1.22, "iao_charge_in_the_clean_stack": 1.22}, {"atom": "In52", "bonds_angstrom": {"O71": 2.056, "O66": 2.09, "O99": 2.094, "O83": 2.122, "O233": 2.241}, "iao_charge": 1.22, "iao_charge_in_the_clean_stack": 1.21}, {"atom": "In4", "bonds_angstrom": {"O66": 2.092, "O85": 2.108, "O79": 2.119, "O69": 2.211, "O70": 2.236}, "iao_charge": 1.22, "iao_charge_in_the_clean_stack": 1.22}, {"atom": "In34", "bonds_angstrom": {"O226": 2.035, "O88": 2.059, "O194": 2.267, "O85": 2.279, "O217": 2.281}, "iao_charge": 1.23, "iao_charge_in_the_clean_stack": 1.23}, {"atom": "In13", "bonds_angstrom": {"O60": 2.052, "O185": 2.055, "O56": 2.116, "O84": 2.118, "O174": 2.22}, "iao_charge": 1.19, "iao_charge_in_the_clean_stack": 1.19}, {"atom": "O90", "bonds_angstrom": {"In1": 2.104, "In38": 2.111, "Hf146": 2.277}, "bond_angles_degrees": [99.7, 103.2, 109.8], "iao_charge": -0.83, "iao_charge_in_the_clean_stack": -0.81}, {"atom": "In20", "bonds_angstrom": {"O97": 2.019, "O104": 2.029, "O233": 2.035, "O70": 2.193}, "bond_angles_degrees": [97.4, 106.9, 106.9, 107.6, 107.9, 128.6], "iao_charge": 1.25, "iao_charge_in_the_clean_stack": 1.24}, {"atom": "O117", "bonds_angstrom": {"In39": 2.092, "In23": 2.12, "In45": 2.131}, "bond_angles_degrees": [95.5, 111.1, 127.5], "iao_charge": -0.82, "iao_charge_in_the_clean_stack": -0.82}], "distances_across_the_defect_angstrom": {"In52–In4": 3.64, "In30–In34": 3.67, "In30–In4": 3.68, "In4–In34": 3.98, "In30–In52": 4.21, "In52–In34": 5.37}, "new_bonds_angstrom": {"In13–O174": 2.22, "In51–O61": 2.27}, "broken_bonds_angstrom": {"In13–O90": 2.87, "In20–O117": 2.75, "In24–O61": 3.07, "In39–O109": 2.82, "In51–O83": 2.82}, "largest_move_of_a_host_atom_angstrom": {"within 5 Å": 0.54, "beyond": 0.55}, "included_correction_for_periodic_images_eV": 0.25}], "passivated_in_HSE06": [{"charge": "+6", "net_spin_moment_mu_B": 0, "atoms": [{"atom": "S251", "bonds_angstrom": {"O69": 1.502, "O85": 1.512, "O66": 1.532}, "bond_angles_degrees": [101.0, 106.6, 106.7], "iao_charge": 1.76}, {"atom": "In1", "bonds_angstrom": {"O57": 2.094, "O90": 2.115, "O70": 2.128, "O91": 2.144, "O115": 2.208}, "iao_charge": 1.24, "iao_charge_in_the_clean_stack": 1.2}, {"atom": "O225", "bonds_angstrom": {"In46": 2.074, "In17": 2.09, "In21": 2.15}, "bond_angles_degrees": [107.3, 119.2, 121.4], "iao_charge": -0.81, "iao_charge_in_the_clean_stack": -0.82}, {"atom": "In2", "bonds_angstrom": {"O67": 2.013, "O54": 2.048, "O79": 2.061, "O223": 2.131}, "bond_angles_degrees": [81.9, 87.8, 103.9, 115.5, 128.7, 131.3], "iao_charge": 1.3, "iao_charge_in_the_clean_stack": 1.25}, {"atom": "O73", "bonds_angstrom": {"In45": 2.114, "In23": 2.144, "In35": 2.148}, "bond_angles_degrees": [96.6, 113.6, 135.1], "iao_charge": -0.81, "iao_charge_in_the_clean_stack": -0.8}, {"atom": "In4", "bonds_angstrom": {"O79": 2.057, "O70": 2.092, "O122": 2.124, "O97": 2.161, "O85": 2.394, "O57": 2.467}, "iao_charge": 1.23, "iao_charge_in_the_clean_stack": 1.22}, {"atom": "O66", "bonds_angstrom": {"S251": 1.532, "In52": 2.218, "In30": 2.368}, "bond_angles_degrees": [112.0, 114.7, 130.8], "iao_charge": -0.77, "iao_charge_in_the_clean_stack": -0.82}, {"atom": "O69", "bonds_angstrom": {"S251": 1.502, "In41": 2.232, "In22": 2.492}, "bond_angles_degrees": [97.0, 111.9, 126.6], "iao_charge": -0.77, "iao_charge_in_the_clean_stack": -0.81}], "new_bonds_angstrom": {"In4–O57": 2.47, "In4–O97": 2.16, "In4–O122": 2.12, "In11–O83": 2.19, "In13–O174": 2.28, "In16–O74": 2.42, "In22–O240": 2.26, "In28–O92": 2.29, "In28–O100": 2.28, "In28–O248": 2.29, "In30–O66": 2.37, "In32–O78": 2.37, "In33–O242": 2.5, "In34–O64": 2.38, "In34–O120": 2.15, "In35–O101": 2.44, "In41–O74": 2.17, "In43–O110": 2.26, "In43–O234": 2.32, "In48–O194": 2.26, "In48–O226": 2.26, "In49–O88": 2.2, "In49–O127": 2.24, "In51–O61": 2.41, "O66–S251": 1.53, "O69–S251": 1.5, "O85–S251": 1.51, "Hf138–O227": 2.51}, "broken_bonds_angstrom": {"In1–O225": 2.99, "In2–O73": 3.22, "In4–O66": 3.1, "In4–O69": 3.89, "In7–O85": 3.57, "In17–O120": 3.25, "In19–O209": 3.56, "In20–O70": 2.86, "In24–O61": 3.1, "In27–O66": 4.41, "In28–O67": 3.83, "In28–O122": 4.83, "In32–O58": 2.99, "In34–O85": 3.15, "In34–O194": 2.97, "In37–O240": 3.43, "In39–O97": 3.54, "In41–O99": 3.67, "In43–O62": 3.08, "In43–O74": 2.97, "In46–O226": 2.6, "In47–O88": 3.15, "In48–O79": 4.11, "In49–O69": 3.45}, "largest_move_of_a_host_atom_angstrom": {"within 5 Å": 2.3, "beyond": 1.45}, "included_correction_for_periodic_images_eV": 1.89, "near_atoms_angstrom": {"O66": [0.0, 1.03, -0.09], "S251": [-1.21, 0.16, -0.42], "O69": [-1.26, 0.28, -1.91], "In30": [0.45, 1.1, 2.23], "O85": [-2.42, 0.88, 0.12], "In52": [1.3, 1.5, -1.83], "O217": [-0.62, -0.55, 2.77], "O128": [2.38, 0.86, 1.41], "In34": [-1.82, -1.83, 1.61], "O226": [-0.57, -3.19, 0.72], "O58": [0.06, -2.27, -2.54], "O70": [-0.83, 2.67, 2.05], "O83": [3.25, 0.72, -1.34], "O99": [1.29, 0.14, -3.35], "In41": [-1.89, -1.62, -2.89], "O194": [-2.87, -2.26, -1.14], "In4": [-2.1, 3.22, 0.49], "O122": [-2.14, 3.25, -1.63], "In22": [-2.75, 1.8, -3.22], "In1": [-2.05, 3.02, 3.76], "O97": [-1.04, 5.1, 0.6], "O79": [-4.15, 3.23, 0.27], "In23": [3.8, -3.85, -0.3], "O115": [-4.02, 2.2, 3.21], "In46": [-1.58, -4.83, 2.46], "In45": [2.64, 4.63, -1.86], "O223": [4.41, 3.44, -1.29], "O57": [-2.8, 4.5, 2.48], "O90": [-1.21, 1.97, 5.39], "O54": [-4.68, 2.72, -3.12], "In2": [-4.57, 4.05, -1.57], "O67": [-3.78, -5.1, -1.47], "O73": [4.07, -4.85, -2.18], "In21": [1.44, -4.91, 4.58], "O225": [-0.62, -5.4, 4.21], "In35": [4.21, -4.22, -4.23], "O91": [-2.98, 4.03, 5.4], "In17": [-2.01, -5.2, 5.77]}}, {"charge": "+3", "net_spin_moment_mu_B": 1, "atoms": [{"atom": "S251", "bonds_angstrom": {"O226": 1.595, "In30": 2.744, "In51": 2.877}, "bond_angles_degrees": [110.2, 114.9, 122.2], "iao_charge": 0.52}, {"atom": "In13", "bonds_angstrom": {"O60": 2.06, "O84": 2.078, "O185": 2.078, "O56": 2.091, "O174": 2.198}, "iao_charge": 1.19, "iao_charge_in_the_clean_stack": 1.19}, {"atom": "O90", "bonds_angstrom": {"In1": 2.113, "In38": 2.139, "Hf146": 2.251}, "bond_angles_degrees": [94.7, 105.8, 107.7], "iao_charge": -0.83, "iao_charge_in_the_clean_stack": -0.81}, {"atom": "In19", "bonds_angstrom": {"O92": 2.048, "O101": 2.152, "O58": 2.153, "O213": 2.185, "O209": 2.211}, "iao_charge": 1.23, "iao_charge_in_the_clean_stack": 1.22}, {"atom": "O125", "bonds_angstrom": {"In48": 2.111, "In39": 2.133, "In27": 2.144}, "bond_angles_degrees": [105.3, 110.6, 122.0], "iao_charge": -0.83, "iao_charge_in_the_clean_stack": -0.84}, {"atom": "In32", "bonds_angstrom": {"O101": 2.073, "O109": 2.098, "O99": 2.161, "O80": 2.258, "O58": 2.331}, "iao_charge": 1.23, "iao_charge_in_the_clean_stack": 1.23}, {"atom": "O83", "bonds_angstrom": {"In52": 2.179, "In51": 2.19, "In11": 2.299, "In37": 2.363}, "bond_angles_degrees": [87.0, 90.3, 93.8, 97.4, 127.2, 135.4], "iao_charge": -0.8, "iao_charge_in_the_clean_stack": -0.81}, {"atom": "In41", "bonds_angstrom": {"O75": 2.079, "O58": 2.139, "O194": 2.14, "O99": 2.274, "O74": 2.458}, "iao_charge": 1.24, "iao_charge_in_the_clean_stack": 1.23}], "new_bonds_angstrom": {"In2–O216": 2.47, "In13–O174": 2.2, "In30–S251": 2.74, "In33–O242": 2.43, "In34–O64": 2.27, "In41–O74": 2.46, "In51–S251": 2.88, "Hf138–O215": 2.68, "O226–S251": 1.59}, "broken_bonds_angstrom": {"In13–O90": 2.83, "In19–O125": 2.91, "In32–O83": 2.71, "In41–O69": 2.64, "In46–O226": 3.58, "In51–O128": 2.85}, "largest_move_of_a_host_atom_angstrom": {"within 5 Å": 1.08, "beyond": 0.59}, "hirshfeld_spins": {"S251": 0.54, "O226": 0.19}, "hyperfine_couplings_MHz": [{"atom": "S251", "isotope": "S-33", "isotropic": 19.5, "principal_values": [-47.1, -42.4, 148.2]}, {"atom": "In52", "isotope": "In-115", "isotropic": -88.5, "principal_values": [-92.8, -91.5, -81.3]}, {"atom": "O226", "isotope": "O-17", "isotropic": -21.8, "principal_values": [-92.2, 12.7, 14.0]}, {"atom": "O128", "isotope": "O-17", "isotropic": -23.5, "principal_values": [-49.7, -10.6, -10.3]}], "localised_orbitals": [{"eV": -0.25, "spin": "down", "filling": 1.0, "share_on_the_near_atoms": 0.78, "largest_shares": {"S251": 0.38, "O128": 0.12, "O226": 0.1}}, {"eV": 1.55, "spin": "down", "filling": 0.0, "share_on_the_near_atoms": 0.93, "largest_shares": {"S251": 0.5, "O226": 0.17}}], "included_correction_for_periodic_images_eV": 0.38}, {"charge": "+2", "net_spin_moment_mu_B": 0, "atoms": [{"atom": "S251", "bonds_angstrom": {"O226": 1.68, "In30": 2.673, "In41": 2.739, "In52": 2.855}, "bond_angles_degrees": [80.5, 92.1, 97.8, 100.1, 150.1, 156.3], "iao_charge": 0.17}, {"atom": "In13", "bonds_angstrom": {"O60": 2.056, "O84": 2.075, "O185": 2.077, "O56": 2.092, "O174": 2.185}, "iao_charge": 1.19, "iao_charge_in_the_clean_stack": 1.19}, {"atom": "O90", "bonds_angstrom": {"In38": 2.098, "In1": 2.104, "Hf146": 2.246}, "bond_angles_degrees": [103.5, 105.4, 109.3], "iao_charge": -0.83, "iao_charge_in_the_clean_stack": -0.81}, {"atom": "In19", "bonds_angstrom": {"O92": 2.053, "O58": 2.135, "O101": 2.184, "O213": 2.193, "O209": 2.229}, "iao_charge": 1.22, "iao_charge_in_the_clean_stack": 1.22}, {"atom": "O125", "bonds_angstrom": {"In48": 2.115, "In27": 2.147, "In39": 2.152}, "bond_angles_degrees": [104.2, 107.1, 127.1], "iao_charge": -0.83, "iao_charge_in_the_clean_stack": -0.84}, {"atom": "In24", "bonds_angstrom": {"O107": 2.062, "O202": 2.103, "O84": 2.157, "O68": 2.214, "O61": 2.351}, "iao_charge": 1.23, "iao_charge_in_the_clean_stack": 1.22}, {"atom": "O174", "bonds_angstrom": {"Hf166": 2.086, "Hf147": 2.177, "In13": 2.185}, "bond_angles_degrees": [92.6, 106.5, 109.9], "iao_charge": -0.8, "iao_charge_in_the_clean_stack": -0.8}, {"atom": "In32", "bonds_angstrom": {"O101": 2.09, "O109": 2.106, "O99": 2.154, "O80": 2.281, "O58": 2.342}, "iao_charge": 1.23, "iao_charge_in_the_clean_stack": 1.23}], "new_bonds_angstrom": {"In2–O216": 2.48, "In13–O174": 2.18, "In30–S251": 2.67, "In34–O64": 2.3, "In41–S251": 2.74, "In52–S251": 2.86, "O226–S251": 1.68}, "broken_bonds_angstrom": {"In13–O90": 2.95, "In19–O125": 2.72, "In24–O174": 2.62, "In32–O83": 2.62, "In46–O226": 3.44}, "largest_move_of_a_host_atom_angstrom": {"within 5 Å": 0.91, "beyond": 0.64}, "localised_orbitals": [{"eV": -0.28, "spin": "both", "filling": 1.0, "share_on_the_near_atoms": 0.63, "largest_shares": {"S251": 0.3, "O226": 0.1}}, {"eV": -0.04, "spin": "both", "filling": 1.0, "share_on_the_near_atoms": 0.76, "largest_shares": {"S251": 0.38, "O226": 0.16, "O128": 0.07}}], "included_correction_for_periodic_images_eV": 0.15}, {"charge": "+1", "net_spin_moment_mu_B": 1, "atoms": [{"atom": "S251", "bonds_angstrom": {"In30": 2.557, "In52": 2.564, "In34": 2.652, "In41": 2.75}, "bond_angles_degrees": [83.2, 84.0, 85.9, 98.9, 155.7, 159.1], "iao_charge": -0.26}, {"atom": "O226", "bonds_angstrom": {"In39": 2.076, "In34": 2.107}, "bond_angles_degrees": [136.7], "iao_charge": -0.61, "iao_charge_in_the_clean_stack": -0.82}, {"atom": "In13", "bonds_angstrom": {"O60": 2.057, "O84": 2.069, "O185": 2.074, "O56": 2.096, "O174": 2.202}, "iao_charge": 1.18, "iao_charge_in_the_clean_stack": 1.19}, {"atom": "O90", "bonds_angstrom": {"In38": 2.101, "In1": 2.109, "Hf146": 2.237}, "bond_angles_degrees": [103.4, 105.2, 108.9], "iao_charge": -0.83, "iao_charge_in_the_clean_stack": -0.81}, {"atom": "In46", "bonds_angstrom": {"O120": 2.033, "O97": 2.052, "O57": 2.076, "O225": 2.18, "O64": 2.184}, "iao_charge": 1.22, "iao_charge_in_the_clean_stack": 1.23}], "new_bonds_angstrom": {"In13–O174": 2.2, "In30–S251": 2.56, "In34–S251": 2.65, "In41–S251": 2.75, "In52–S251": 2.56}, "broken_bonds_angstrom": {"In13–O90": 2.91, "In46–O226": 2.9}, "largest_move_of_a_host_atom_angstrom": {"within 5 Å": 0.44, "beyond": 0.6}, "hirshfeld_spins": {"O226": 0.57, "S251": 0.26}, "hyperfine_couplings_MHz": [{"atom": "O226", "isotope": "O-17", "isotropic": -76.7, "principal_values": [-266.7, 17.1, 19.6]}, {"atom": "In52", "isotope": "In-115", "isotropic": 197.0, "principal_values": [179.8, 182.3, 229.0]}, {"atom": "S251", "isotope": "S-33", "isotropic": 90.7, "principal_values": [62.7, 63.6, 145.9]}, {"atom": "O66", "isotope": "O-17", "isotropic": -13.5, "principal_values": [-24.0, -8.5, -8.2]}], "localised_orbitals": [{"eV": -0.08, "spin": "down", "filling": 1.0, "share_on_the_near_atoms": 0.44, "largest_shares": {"S251": 0.21, "O128": 0.08, "O190": 0.07, "O61": 0.06}}, {"eV": -0.07, "spin": "up", "filling": 1.0, "share_on_the_near_atoms": 0.57, "largest_shares": {"S251": 0.31, "O226": 0.08}}, {"eV": 2.25, "spin": "down", "filling": 0.0, "share_on_the_near_atoms": 0.82, "largest_shares": {"O226": 0.45, "S251": 0.23}}], "included_correction_for_periodic_images_eV": 0.03}, {"charge": "0", "net_spin_moment_mu_B": 0, "atoms": [{"atom": "S251", "bonds_angstrom": {"In52": 2.488, "In30": 2.538, "In34": 2.582, "In41": 2.802, "In4": 2.857}, "iao_charge": -0.4}], "new_bonds_angstrom": {"In4–S251": 2.86, "In30–S251": 2.54, "In34–S251": 2.58, "In41–S251": 2.8, "In52–S251": 2.49}, "largest_move_of_a_host_atom_angstrom": {"within 5 Å": 0.25, "beyond": 0.13}, "localised_orbitals": [{"eV": 0.17, "spin": "both", "filling": 1.0, "share_on_the_near_atoms": 0.67, "largest_shares": {"S251": 0.34, "O226": 0.15, "O64": 0.06}}], "included_correction_for_periodic_images_eV": 0.0}], "higher_forms_with_the_passivant": {"charge +6": {"HSE06": [{"eV_higher": 0.79, "net_spin_moment_mu_B": 0, "new_bonds_angstrom": {"In4–O122": 2.15, "In11–O61": 2.29, "In11–O83": 2.21, "In16–O74": 2.38, "In20–O66": 2.27, "In22–O240": 2.19, "In28–O92": 2.3, "In28–O100": 2.47, "In28–O248": 2.25, "In32–O78": 2.16, "In33–O242": 2.42, "In34–O64": 2.19, "In41–O74": 2.12, "In41–O240": 2.26, "In43–O110": 2.25, "In43–O234": 2.28, "In46–O220": 2.42, "In48–O57": 2.21, "In49–O88": 2.31, "In51–O61": 2.23, "In52–O128": 2.13, "In52–S251": 2.63, "O58–S251": 1.53, "O69–S251": 1.49, "O99–S251": 1.52, "Hf138–O215": 2.55}, "broken_bonds_angstrom": {"In2–O73": 3.25, "In4–O69": 3.28, "In5–O128": 3.56, "In7–O85": 3.61, "In11–O128": 3.55, "In12–O61": 3.59, "In19–O58": 3.02, "In19–O209": 3.05, "In22–O69": 2.62, "In24–O61": 4.07, "In28–O67": 3.68, "In28–O122": 4.52, "In32–O58": 3.23, "In32–O83": 3.04, "In37–O240": 3.42, "In41–O99": 3.55, "In43–O62": 3.2, "In43–O74": 3.04, "In46–O57": 2.54, "In46–O64": 2.5, "In47–O88": 2.89, "In48–O125": 3.36, "In49–O69": 3.65, "In51–O121": 3.9, "In52–O99": 3.19}}], "r²SCAN": [{"eV_higher": 0.67, "net_spin_moment_mu_B": 0, "new_bonds_angstrom": {"In4–O122": 2.16, "In5–O104": 2.47, "In11–O61": 2.27, "In11–O83": 2.25, "In16–O74": 2.37, "In20–O66": 2.28, "In22–O240": 2.21, "In28–O92": 2.33, "In28–O248": 2.25, "In32–O78": 2.16, "In33–O242": 2.42, "In34–O64": 2.2, "In41–O74": 2.13, "In41–O240": 2.24, "In43–O110": 2.26, "In43–O234": 2.3, "In46–O220": 2.48, "In48–O57": 2.26, "In49–O88": 2.34, "In49–O127": 2.44, "In51–O61": 2.21, "In52–O128": 2.13, "In52–S251": 2.63, "O58–S251": 1.54, "O69–S251": 1.5, "O99–S251": 1.54, "Hf138–O215": 2.44}, "broken_bonds_angstrom": {"In2–O73": 3.23, "In4–O69": 3.29, "In5–O128": 3.66, "In7–O85": 3.69, "In11–O128": 3.64, "In12–O61": 3.66, "In19–O58": 2.87, "In19–O209": 3.0, "In22–O69": 2.65, "In24–O61": 4.05, "In28–O67": 3.57, "In28–O122": 4.49, "In32–O58": 3.2, "In32–O83": 2.96, "In33–O184": 3.08, "In37–O240": 3.44, "In39–O58": 2.54, "In41–O99": 3.58, "In43–O62": 3.15, "In43–O74": 2.98, "In47–O88": 2.8, "In48–O125": 3.21, "In49–O69": 3.74, "In51–O121": 3.92, "In51–O127": 3.14, "In52–O99": 3.19}}, {"eV_higher": 1.07, "net_spin_moment_mu_B": 0, "new_bonds_angstrom": {"In2–O216": 2.29, "In3–O225": 2.25, "In4–O122": 2.26, "In6–O195": 2.48, "In13–O174": 2.3, "In16–O184": 2.24, "In22–O240": 2.39, "In23–O78": 2.35, "In28–O92": 2.34, "In28–O100": 2.35, "In28–O248": 2.23, "In33–O242": 2.39, "In34–O64": 2.13, "In34–O120": 2.16, "In38–O126": 2.2, "In48–O122": 2.28, "In49–O88": 2.23, "In49–O127": 2.2, "In51–O61": 2.34, "In52–O85": 2.34, "O85–S251": 1.55, "Hf138–O227": 2.53, "O217–S251": 1.55, "O226–S251": 1.57}, "broken_bonds_angstrom": {"In1–O225": 3.88, "In2–O79": 3.5, "In3–O217": 2.87, "In4–O85": 3.39, "In7–O85": 5.6, "In15–O88": 4.09, "In17–O120": 3.86, "In19–O209": 2.76, "In22–O122": 2.77, "In23–O96": 3.16, "In23–O127": 2.77, "In24–O61": 3.35, "In28–O67": 4.17, "In28–O122": 4.2, "In32–O83": 2.87, "In33–O184": 2.83, "In34–O85": 3.28, "In34–O217": 2.89, "In39–O109": 2.85, "In46–O226": 3.14, "In47–O88": 3.93, "In49–O85": 4.39, "O129–Hf131": 3.13, "Hf138–O184": 3.14, "Hf169–O183": 2.98}}]}, "charge 0": {"r²SCAN": [{"eV_higher": 0.37, "net_spin_moment_mu_B": 0, "new_bonds_angstrom": {"In30–O220": 2.21, "In30–S251": 2.56, "In34–S251": 2.59, "In41–S251": 2.81, "In52–S251": 2.49, "Hf139–O250": 2.47}, "broken_bonds_angstrom": {"In2–O79": 2.68, "In20–O117": 2.74, "In21–O220": 4.23, "In30–O70": 2.51}}]}}, "charges_tried_and_not_held_with_the_passivant": {"HSE06": {"+4": "the charge or a change of bonds went elsewhere in the stack"}, "r²SCAN": {"+4": "a hole lay in the stack's own filled states, wholly or in part", "+3": "the charge or a change of bonds went elsewhere in the stack", "+2": "a hole lay in the stack's own filled states, wholly or in part", "+1": "the charge or a change of bonds went elsewhere in the stack"}}, "run_times": ["r²SCAN relaxation in our DFT code, 30 runs (249 to 250 atoms): 114 to 1,527 s each on 16 vCPUs (AMD EPYC, Intel Xeon).", "search of the defect's forms with the learned potential PET-MAD, 4 runs (249 to 250 atoms): 168 to 253 s each on 16 vCPUs (AMD EPYC, Intel Xeon).", "r²SCAN single point with a search for lower states in our DFT code, 4 runs (249 to 250 atoms): 163 to 346 s each on 32 vCPUs (AMD EPYC).", "r²SCAN rough single points on the proposed forms in our DFT code, 4 runs (249 to 250 atoms): 66 to 285 s each on 16 vCPUs (AMD EPYC, AMD EPYC 9R45, Intel Xeon).", "relaxations with a learned potential, and not DFT, 8 runs (249 to 250 atoms): 7 to 15 s each on one shared H100.", "HSE06 relaxation in our DFT code (250 atoms): 29 s on one H200.", "HSE06 single point with a search for lower states in our DFT code (250 atoms): 55 s on one H200.", "HSE06 relaxation in our DFT code, 3 runs (249 atoms): 436 to 2,495 s each on 32 vCPUs (AMD EPYC, AMD EPYC 9755).", "HSE06 single point with a search for lower states in our DFT code, 3 runs (249 atoms): 1,941 to 2,490 s each on 32 vCPUs (AMD EPYC, Intel Xeon).", "r²SCAN single point with a search for lower states in our DFT code, 3 runs (249 to 250 atoms): 18 to 23 s each on one H100.", "r²SCAN relaxation in our DFT code, 6 runs (250 atoms): 23 to 59 s each on one H100.", "HSE06 relaxation in our DFT code, 7 runs (250 atoms): 22 to 134 s each on one H100.", "HSE06 single point with a search for lower states in our DFT code, 5 runs (250 atoms): 61 to 66 s each on one H100.", "HISS single point with a search for lower states in our DFT code, 4 runs (249 to 250 atoms): 1,483 to 5,270 s each on 32 vCPUs (AMD EPYC, AMD EPYC 9755, Intel Xeon).", "HISS single point with a search for lower states in our DFT code (250 atoms): 83 s on one H200.", "TASK single point with a search for lower states in our DFT code, 7 runs (249 to 250 atoms): 154 to 820 s each on 32 vCPUs (AMD EPYC, AMD EPYC 9755, Intel Xeon).", "HISS single point with a search for lower states in our DFT code, 4 runs (250 atoms): 78 to 136 s each on one H100.", "TASK single point with a search for lower states in our DFT code, 2 runs (250 atoms): 18 to 22 s each on one H100."]}